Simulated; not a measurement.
{"formula": "Y3Au4Ga2", "space_group": "C2/m", "property": "plasma frequency and Fermi velocity", "method": {"name": "r²SCAN", "program": "The DFT code and BoltzTraP2 26.3.1", "known_error": "In our tests on 28 metals, its plasma frequencies missed the measured ones by 13% in the median and were mostly too high, most of all in the magnets Fe and FeSn, at 1.7 and 2.6 times the measured."}, "notes": ["BoltzTraP2 interpolated the bands from 852 irreducible k-points. The sums over the Fermi surface are at 300 K, without spin–orbit coupling. The plasma frequency is Drude's, unscreened. All electrons are taken to have one mean free path λ, which isn't calculated. Correlations that make electrons heavier are left out."], "values": {"plasma_frequency_eV": 4.2, "rms_fermi_velocity_1e5_m_per_s": 5.54, "resistivity_times_mean_free_path_1e-16_ohm_m2": 16.6, "lowest_plasma_frequency_eV": 3.48, "highest_plasma_frequency_eV": 4.64, "resistivity_times_mean_free_path_along_best_axis_1e-16_ohm_m2": 14.1, "resistivity_times_mean_free_path_along_worst_axis_1e-16_ohm_m2": 24.8}, "structure": {"cell": {"a": 10.605, "b": 4.539, "c": 8.642, "beta": 114.95}, "sites": [["Y", "2a", 0, 0, 0], ["Y", "4i", 0.3488, 0, 0.3174], ["Au", "4i", 0.0799, 0, 0.4023], ["Au", "4i", 0.2834, 0, 0.9327], ["Ga", "4i", 0.3592, 0, 0.6879]], "relaxed_in": "r²SCAN", "starting_structure": "a calculated one from the Alexandria database"}, "ground_state": {"method": "r²SCAN", "program": "dft", "energy_above_hull_meV_per_atom": 30, "magnetic_order": "none"}, "notes_on_the_results": {"notes": ["The plasma frequency is 4.64 eV along b, 4.38 at 6° from the normal to the bc plane and 3.48 at 6° from c, with a root mean square of 4.20. On their own k-mesh, these sums have 0.46 states per eV and atom at the Fermi level.", "The resistivity times λ is 14.1 × 10⁻¹⁶ Ω m² at 5° from the normal to the bc plane, 14.3 along b and 24.8 at 5° from c, with a harmonic mean of 16.6."]}, "run_times": {"this_property": ["r²SCAN single point with band energies, 5 runs (9 atoms, 240 k-points): from 9 s (bands at 116 k-points) to 22 s (bands at 852 k-points) on 16 vCPUs (AMD EPYC), summing to 89 s.", "BoltzTraP2, band interpolation and Boltzmann transport, 3 runs (9 atoms, 5 bands): from 4 s (116 irreducible k-points) to 9 s (852 irreducible k-points) on 4 vCPUs (AMD EPYC), summing to 19 s.", "Together these used 25 vCPU-minutes."]}}